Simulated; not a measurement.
{"material": "amorphous InGaO₃", "nominal_atomic_percent": {"Ga": 20.0, "In": 20.0, "O": 60.0}, "how_its_cells_were_made": "The learned potential PET-MAD-S 1.6 cooled 6 melts of about 100 atoms (starting temperature 3000 to 3400 K) at 66 to 230 K/ps, with its pressure corrected to DFT's, to 45% of their starting temperature, and then to 300 K in a few ps. VASP, in r²SCAN+rVV10 without spin, then relaxed each glass's atoms and volume at 0 K. Springs kept the hot anions from pairing. So fast a quench leaves more disorder than a real glass has, and the composition may really crystallise or unmix.", "cell": "Number 2 of 6. One cell's values scatter about the glass's.", "atoms_in_the_cell": {"Ga": 20, "In": 20, "O": 60}, "structure": {"method": "A learned potential's quench, last relaxed in r²SCAN+rVV10 by our DFT code.", "cubic_cell_side_angstrom": 10.733, "positions_angstrom": {"Ga": [[4.44, 5.32, 4.51], [5.5, 6.97, 1.81], [1.7, 3.59, 3.26], [3.46, 4.45, 0.63], [7.17, 4.43, 3.48], [8.96, 7.19, 7.06], [3.57, 9.56, 1.88], [5.99, 10.64, 10.42], [2.06, 5.2, 8.47], [1.34, 8.99, 0.11], [3.17, 3.17, 6.21], [7.63, 2.32, 8.59], [5.6, 2.22, 1.94], [8.45, 1.67, 0.87], [4.76, 3.03, 9.0], [9.97, 5.65, 2.65], [10.11, 6.77, 9.79], [0.34, 0.98, 1.58], [9.03, 9.38, 1.33], [9.53, 3.99, 6.77]], "In": [[9.57, 1.57, 4.15], [6.51, 2.19, 5.29], [1.25, 8.8, 7.42], [2.86, 1.29, 0.0], [10.73, 1.4, 7.22], [6.48, 10.21, 3.23], [4.03, 8.2, 5.08], [1.26, 5.97, 5.61], [7.37, 7.34, 4.47], [7.47, 10.03, 6.38], [2.11, 0.46, 4.55], [10.58, 3.72, 10.35], [3.89, 7.91, 8.5], [2.06, 6.55, 2.3], [7.51, 4.83, 0.06], [6.88, 7.76, 9.54], [9.28, 9.93, 9.1], [10.41, 8.91, 4.17], [6.04, 5.19, 7.27], [4.27, 0.25, 7.61]], "O": [[7.89, 0.39, 4.65], [8.38, 5.79, 3.48], [2.57, 8.15, 1.17], [7.88, 8.72, 7.93], [8.08, 3.02, 4.2], [3.46, 1.67, 8.85], [6.03, 8.95, 4.98], [2.95, 6.54, 4.16], [9.58, 5.13, 0.9], [3.33, 4.34, 9.53], [8.91, 8.42, 5.54], [6.12, 1.48, 9.37], [1.02, 2.18, 0.24], [5.24, 9.55, 9.04], [0.48, 4.84, 3.85], [2.27, 6.81, 7.63], [0.44, 10.52, 8.32], [10.27, 7.9, 8.27], [7.74, 3.42, 7.07], [1.89, 4.5, 1.64], [5.79, 6.26, 3.47], [4.2, 2.78, 0.87], [3.15, 9.67, 3.7], [9.56, 0.26, 0.26], [8.01, 8.78, 2.75], [0.17, 0.09, 5.25], [5.94, 0.71, 6.58], [4.03, 5.96, 1.4], [1.76, 10.55, 1.06], [2.79, 1.37, 6.24], [10.28, 8.39, 0.13], [3.16, 3.81, 4.42], [8.5, 2.9, 10.24], [6.28, 4.08, 9.21], [6.85, 0.89, 1.31], [10.25, 10.26, 2.59], [6.67, 3.77, 1.79], [7.46, 6.35, 6.36], [6.83, 6.7, 0.64], [0.78, 5.56, 9.77], [8.6, 0.81, 7.85], [8.45, 6.19, 9.27], [7.57, 9.48, 10.6], [5.82, 4.1, 4.75], [1.09, 8.07, 5.47], [1.89, 4.31, 6.85], [5.38, 6.61, 8.78], [1.41, 1.79, 3.1], [5.21, 8.75, 2.19], [10.4, 2.74, 5.69], [4.62, 6.34, 6.06], [5.37, 1.32, 3.52], [0.12, 7.29, 2.73], [4.75, 3.42, 7.13], [3.4, 9.25, 6.8], [4.41, 0.07, 0.74], [9.68, 2.19, 2.11], [10.1, 5.71, 6.56], [2.28, 8.97, 9.32], [10.39, 3.23, 8.31]]}}, "density": {"method": "The volume that VASP's r²SCAN+rVV10 gave after the learned potential's quench.", "known_error": "It was 4% from the measured density (root mean square) in 45 oxide glasses and dense films.", "g_per_cm3": 6.25}, "thermal_conductivity": {"method": "Calculated by the harmonic theory of Allen and Feldman, in r²SCAN+rVV10 without spin, by our plane-wave PAW DFT code. That relaxed the cell's atoms again at its volume, to 0.003 eV/Å, and found its force constants by perturbation theory, at 500 eV and Γ. They were interpolated to 4×4×4 wavevectors, with the long-ranged forces of the Born charges. A mode's diffusivity sums its couplings to the others by the heat flux, and we gave that sum's delta function a Gaussian's standard deviation of 1 meV, which is four spacings of the lower half of the modes. The modes have Bose–Einstein statistics, and the structure is frozen at every temperature. Anharmonicity, the long free paths of sound waves, any electrons' heat and a film's interfaces are left out.", "known_error": "It usually reads low, and it failed its check on films. For about 55 bulk oxide glasses at room temperature, it gave a median 0.8 of the measured value, and 0.65 to 1.1 for eight in ten. About a quarter of those were measured as diffusivities, which we multiplied by our own heat capacities. For 19 oxide and nitride films the median was 0.8 too, but that range was 0.5 to 1.6, and it predicted the changes between one laboratory's films no better than assuming none. In–Zn and In–Ga–Zn oxides read 0.45 to 0.75, and no oxide of Hf or Zr could be checked. Other temperatures are nearly unchecked, and the cold values can be much lower still, as Si₃N₄'s was at 100 K.", "cautions": ["Some of these results are doubtful; see the notes after them."], "at_300_k_w_per_m_k": 0.806, "along_x_y_and_z_at_300_k_w_per_m_k": [0.749, 0.898, 0.772], "by_temperature_w_per_m_k": {"100 K": 0.467, "150 K": 0.607, "200 K": 0.699, "250 K": 0.762, "300 K": 0.806, "400 K": 0.86, "500 K": 0.889, "600 K": 0.906}, "notes_on_the_results": {"cautions": ["In this cell, the Bragg reflections are near or over our limit for a glass, so there may be some crystalline order."]}}, "dielectric_response": {"method": "Perturbation theory in r²SCAN+rVV10 by our DFT code, on a shifted 2×2×2 mesh, with the ions' part from the harmonic modes at Γ. One soft mode can dominate that part in a cell.", "known_error": "These weren't themselves checked against measurements. In 356 oxide cells both constants were a median 2% above those of a method in VASP, whose static constant erred by about 25% against measured oxides. That one was 1.6 to 1.8 times too high for five of nine films with much La or Zr, and only 0.4 to 0.6 of the four highest measured constants, those of Nb₂O₅, SrTa₂O₆, LaLuO₃ and a bismuth borate.", "electronic_dielectric_constant": 4.1, "static_dielectric_constant": 15.3, "mean_born_charges_e": {"Ga": 2.98, "In": 3.26, "O": -2.08}}, "notes_on_the_results": {"remarks": ["1 of the 6 melts showed Bragg peaks at first, and ended amorphous only when cooled again, faster."]}, "run_times": ["r²SCAN+rVV10 relaxation, perturbation theory with a field and Allen–Feldman sums in our DFT code (100 atoms): 580 s on 16 vCPUs (AMD EPYC)."]}